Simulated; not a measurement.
{"stack_from_the_bottom_up": "Ru(0001) | Al-terminated CuAl2(110)", "subject": "The electrical resistance and the adhesion of a clean, sharp join of two conductors, as at the floor of a via in a chip's wiring.", "series": ["Sharp joins of CuAl2 and Ru (what changes is their faces or their orientation, and with those the strains of the match)", "Sharp joins with Ru(0001) (what changes is the other conductor, and with it the match of the lattices)", "Sharp joins with Al-terminated CuAl2(110) (what changes is the other conductor, and with it the match of the lattices)"], "method": {"structure": "Plane-wave PAW r²SCAN in our DFT code, at 0 K, with a smooth cutoff centred on 450 eV and no spin–orbit coupling. The slab has 34 atoms and 20 Å², with vacuum beyond it and a dipole correction. Its crystals share one plane lattice, at which each bulk was relaxed along the normal. Each lead's outer planes keep that bulk's spacing, and the upper ones move as one block. The rest was relaxed with 36 k-points in the plane and 0.2 eV of Gaussian smearing, without spin.", "search": "The learned potentials PET-MAD-XS and PET-MAD proposed forms, in 360 relaxations and short anneals. Those varied each crystal's translation and twin, and the number of each lead's atoms at its face (by whole formula units), which come from or go to its bulk. 2 of 2 independent searches ended within 0.01 J/m² of PET-MAD's lowest. r²SCAN relaxed 2 forms, and a further search followed. It held a compound lead's face at a fixed, higher count of atoms, in 1 separate run on the same potentials, with 60 relaxations and anneals in all. Added atoms could reach further out by their own volume, but forms whose first layers mixed were set aside. Searches like the first, with that room, went on from its lowest forms for 360 more. r²SCAN relaxed 11 new forms, and the lowest of all that kept both leads' crystals whole is given. The faces, their terminations and orientation, and the repeat were chosen, and not searched. The interfaces were kept sharp, so mixing and reaction weren't tried.", "resistance": "Landauer transmission at zero bias between two semi-infinite perfect crystals, from plane-wave PAW DFT in our DFT code, in r²SCAN, PBEsol and LAK (the meta-GGA of Lebeda, Aschebrock and Kümmel), all on one structure. The junction's potential comes from a slab of 64 atoms, with about 15 Å or more of each crystal, k-points that span 38 Å or more, a Gaussian smearing of 0.1 eV and no search for lower electronic states. Each crystal's potential comes from a bulk run of its own. The plane waves fade out smoothly around 450 eV in r²SCAN, 360 eV in PBEsol and 570 eV in LAK. The conductance per area, G, is averaged over the electrons' energies at 300 K, with the atoms at rest, and is summed over 244 inequivalent k-points in r²SCAN, on a fixed mesh of 22×22. With G₁ and G₂ the perfect crystals' ballistic conductances, the specific resistance is 1/G − (1/G₁ + 1/G₂)/2, a formula that takes the arriving electrons' directions to be randomised. 1 fΩ m² is 10⁻¹⁵ Ω m².", "adhesion": "The work of adhesion parts two materials. A bare lead is left with a perfect, pure face, for which any atoms come from or go to its bulk. Each half keeps the stack's plane lattice, and was shaken and relaxed by r²SCAN, with no search for reconstructions. The energies are single points with 84 k-points and 0.15 eV of smearing, extrapolated to none, each with a search for lower electronic states, which tries other magnetic orders in r²SCAN only. PBEsol and RPBE use r²SCAN's structures, scaled evenly to their own mean volume of the two leads."}, "checks_and_errors": {"resistance": "This method missed its lab check. On sharp joins of 27 pairs of elemental metals, the main method differed from the resistances measured in cold, mostly sputtered multilayers by a factor of 1.8 on average, with 16 too high, and several off by over threefold. A magnet counted by a quarter of the sum of its two spins' resistances. Without the 4 pairs that mix most in those samples the mean factor was 1.6. Where two pairs' measurements differ by over 75%, it ordered them rightly 83% of the time. Through a layer of h-BN it was many orders of magnitude under the one measurement, whose transferred sheet may not have been in clean contact. We found no usable measurement for a conducting liner, a residue or a compound's join. As a second code, SIESTA with TBtrans repeated 88 of our smaller junctions in PBEsol, on the same structures and by the same formula. Of those, 53 had a liner or residue, and 81 were drawn at random. It gave no result on 2 more. It hadn't finished 2 more. Our DFT code's whole resistance differed from SIESTA's by a median 1.9%, and by at most 17%.", "adhesion": "Works of adhesion missed our lab check, on 12 similar pairs, nearly all with Cu. Clean cells at 0 K differed from the measurements, most of which were made hot, by 99% of their size on average (10 too high).", "our_tests_of_these_stacks": "In 12 stacks, longer leads with refined k-points moved the resistance by under 4%, but by 9% through graphene. In eight, denser k-points moved the work by under 1%. Relaxing 4 Å more of each lead moved the work by up to 3%, and the resistance by up to 4% in six joins and by 5, 9 and 21% through three crystalline films. In 12 joins drawn at random, a search of twice the effort from another seed found a form over 0.01 J/m² lower once, by 0.02 J/m². Another orientation can change both values far more. ", "limits": "A real join is often rough, mixed or contaminated. A small repeat has no widely spaced misfit dislocations, and fixes the crystals' orientation and strain."}, "layers_in_r²SCAN": {"lower Ru": {"crystal": "hcp", "surface_cells": 3, "principal_strains_in_the_plane_percent": [2.3, 1.2], "strain_along_the_normal_percent": -1.0}, "upper CuAl2": {"crystal": "θ phase", "surface_cells": 1, "principal_strains_in_the_plane_percent": [-1.2, -2.2], "strain_along_the_normal_percent": 1.4, "least_angle_between_its_closest_rows_and_those_of_the_crystal_below_deg": 0}, "atoms_added_to_the_lower_and_the_upper_lead's_perfect_face": [0, 3]}, "resistance": {"by_method": {"r²SCAN": {"specific_resistance_fOhm_m2": 2.45, "conductance_per_fOhm_m2": 0.3029, "perfect_crystal's_ballistic_conductance_per_fOhm_m2": {"lower Ru": 1.66, "upper CuAl2": 0.902}, "percent_of_channels_reflected": {"lower Ru": 81.8, "upper CuAl2": 66.4}, "percent_that_must_reflect_for_want_of_a_channel_at_the_same_wavevector_of_this_cell": {"lower Ru": 47.0, "upper CuAl2": 2.0}, "change_in_the_resistance_on_every_other_k_point_percent": -2.4}, "PBEsol": {"specific_resistance_fOhm_m2": 2.35, "conductance_per_fOhm_m2": 0.313, "perfect_crystal's_ballistic_conductance_per_fOhm_m2": {"lower Ru": 1.65, "upper CuAl2": 0.919}, "percent_of_channels_reflected": {"lower Ru": 81.0, "upper CuAl2": 65.9}, "percent_that_must_reflect_for_want_of_a_channel_at_the_same_wavevector_of_this_cell": {"lower Ru": 45.0, "upper CuAl2": 2.0}, "change_in_the_resistance_on_every_other_k_point_percent": -3.0}, "LAK": {"specific_resistance_fOhm_m2": 2.54, "conductance_per_fOhm_m2": 0.2942, "perfect_crystal's_ballistic_conductance_per_fOhm_m2": {"lower Ru": 1.68, "upper CuAl2": 0.892}, "percent_of_channels_reflected": {"lower Ru": 82.4, "upper CuAl2": 67.0}, "percent_that_must_reflect_for_want_of_a_channel_at_the_same_wavevector_of_this_cell": {"lower Ru": 48.0, "upper CuAl2": 2.0}, "change_in_the_resistance_on_every_other_k_point_percent": -0.7}}, "range_across_methods_as_percent_of_their_mean": 7.9, "what_it_adds_to_a_via_of_10_by_10_nm_in_r²SCAN_ohm": 24.5, "specific_resistance_if_the_join_scattered_every_electron_at_random_from_r²SCAN's_leads_fOhm_m2": 0.855}, "adhesion": {"lower Ru | upper CuAl2": {"work_of_adhesion_J_m2": {"r²SCAN": 4.74, "PBEsol": 4.84, "RPBE": 3.9}, "work_functions_of_the_parted_faces_in_r²SCAN_eV": {"lower half": 4.88, "upper half": 4.33}}}, "with_copper_for_comparison": {"Cu(111) | Ru(0001)": {"specific_resistance_fOhm_m2": {"r²SCAN": 1.05, "PBEsol": 1.06, "LAK": 1.04}, "work_of_adhesion_J_m2": {"r²SCAN": 3.33, "PBEsol": 3.56, "RPBE": 2.57}}, "Cu(111) | Al-terminated CuAl2(110)": {"work_of_adhesion_J_m2": {"r²SCAN": 2.43, "PBEsol": 2.59, "RPBE": 1.79}}}, "bonds_and_charges_in_r²SCAN": {"lower Ru | upper CuAl2": {"spacing_of_the_two_first_layers_A": 2.04, "their_ranges_of_heights_A": [0.0, 0.26], "pairs_of_the_two_materials": {"Ru-Al": {"shortest_A": 2.53, "within_3.19_A": {"per_nm2": 45.7, "mean_A": 2.59}}}, "atoms_at_the_interface": {"lower Ru": {"Ru": {"atoms": 3}}, "upper CuAl2": {"Al": {"atoms": 3}}}}, "the leads' deeper relaxed planes": {"lower Ru": {"Ru": {"atoms": 6}}, "upper CuAl2": {"Al": {"atoms": 4}, "Cu": {"atoms": 2}}}}, "notes": ["The given form has 3 atoms added to the upper CuAl2's perfect face. That takes diffusion, so a real interface needn't reach it. ", "In r²SCAN, PBEsol and LAK: a crystal's potential in the slab strays from its bulk's by over 0.15 eV somewhere, so the slab may be too short.", "The first layer of a lead with added atoms, whose spacing is given, ends at the widest gap in height that begins within 1 Å of its outermost atom."], "structure": {"about": "The relaxed slab. Its first 6 atoms and its next 7 are perfect crystal, which the lower and the upper lead continue.", "cell_A": [[4.7796, 0.0, 0.0], [-2.4273, 4.1171, 0.0], [0.0, 0.0, 34.0]], "atoms_A": [["Ru", -0.001, -0.001, 8.611], ["Ru", -0.026, 2.743, 8.611], ["Ru", 2.376, 1.371, 8.611], ["Ru", -1.617, 2.746, 6.5], ["Ru", 0.785, 1.374, 6.5], ["Ru", 3.187, 0.001, 6.5], ["Al", -1.238, 3.402, 24.153], ["Al", 3.525, 0.681, 25.5], ["Al", 1.205, 2.006, 25.5], ["Al", -1.238, 3.402, 26.847], ["Cu", 1.151, 3.402, 27.653], ["Cu", -0.025, 1.343, 27.653], ["Al", 2.365, 1.343, 28.458], ["Ru", 3.151, 2.727, 14.922], ["Ru", 0.808, 1.374, 14.917], ["Ru", 3.175, 0.022, 14.918], ["Ru", -0.001, -0.003, 12.824], ["Ru", -0.027, 2.743, 12.824], ["Ru", 2.376, 1.371, 12.811], ["Ru", -1.618, 2.745, 10.72], ["Ru", 0.786, 1.373, 10.719], ["Ru", 3.185, 0.002, 10.719], ["Cu", 1.161, 3.428, 19.022], ["Cu", -1.23, 3.421, 18.991], ["Al", 2.375, 1.364, 20.024], ["Al", -0.045, 2.739, 21.22], ["Al", -2.418, 4.095, 21.22], ["Al", 2.365, 1.343, 22.644], ["Cu", -0.027, 1.345, 23.362], ["Cu", 1.154, 3.401, 23.362], ["Cu", -0.009, 1.367, 19.022], ["Al", 2.373, 1.367, 17.139], ["Al", 4.773, -0.003, 16.876], ["Al", -0.024, 2.738, 16.876]]}, "run_times": ["r²SCAN relaxation of a bulk crystal, in our DFT code (2 atoms): 7 s on 8 vCPUs (AMD EPYC).", "r²SCAN relaxation of a bulk crystal, in our DFT code (6 atoms): 8 s on 16 vCPUs (AMD EPYC).", "r²SCAN relaxation of the bulk crystals on their common plane lattice, in our DFT code (6 atoms): 33 s on 16 vCPUs (AMD EPYC).", "search for the stack's forms with the learned potentials PET-MAD-XS and PET-MAD, 4 runs (31 to 34 atoms): 125 to 287 s each on 16 vCPUs (AMD EPYC, Intel Xeon).", "r²SCAN relaxation of the stack, in our DFT code, 2 runs (31 atoms): 56 to 69 s each on 16 vCPUs (AMD EPYC).", "search at one count of a lead's atoms with the learned potentials PET-MAD-XS and PET-MAD (34 atoms): 123 s on 16 vCPUs (AMD EPYC).", "r²SCAN relaxation of the stack, in our DFT code, 7 runs (31 to 34 atoms): 11 to 17 s each on one H100.", "r²SCAN single point of a strained bulk crystal, in our DFT code, 2 runs (2 to 6 atoms): 37 to 65 s each on 16 vCPUs (AMD EPYC).", "r²SCAN single point, in our DFT code, 5 runs (15 to 34 atoms): 172 to 328 s each on 16 vCPUs (AMD EPYC, Intel Xeon).", "r²SCAN relaxation of one of the parted halves, in our DFT code, 2 runs (15 to 16 atoms): 19 to 23 s each on 16 vCPUs (AMD EPYC, Intel Xeon).", "PBEsol relaxation of a bulk crystal, in our DFT code (2 atoms): 10 s on 8 vCPUs (AMD EPYC).", "PBEsol relaxation of a bulk crystal, in our DFT code (6 atoms): 15 s on 16 vCPUs (AMD EPYC).", "PBEsol single point, in our DFT code, 4 runs (15 to 34 atoms): 71 to 220 s each on 16 vCPUs (AMD EPYC, Intel Xeon).", "RPBE relaxation of a bulk crystal, in our DFT code (2 atoms): 7 s on 8 vCPUs (AMD EPYC).", "RPBE relaxation of a bulk crystal, in our DFT code (6 atoms): 14 s on 16 vCPUs (AMD EPYC).", "RPBE single point, in our DFT code, 4 runs (15 to 34 atoms): 55 to 249 s each on 16 vCPUs (AMD EPYC, Intel Xeon).", "PBEsol single point of a strained bulk crystal, in our DFT code (6 atoms): 35 s on 16 vCPUs (AMD EPYC).", "RPBE single point of a strained bulk crystal, in our DFT code (6 atoms): 46 s on 16 vCPUs (AMD EPYC).", "r²SCAN transmission in our DFT code, 2 runs (61 to 64 atoms): 410 to 513 s each on 16 vCPUs (AMD EPYC, Intel Xeon).", "PBEsol transmission in our DFT code, 2 runs (61 to 64 atoms): 428 to 671 s each on 16 vCPUs (Intel Xeon).", "LAK transmission in our DFT code, 2 runs (61 to 64 atoms): 420 to 502 s each on 16 vCPUs (AMD EPYC)."]}